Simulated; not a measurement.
{"formula": "Ag2BeSnSe4", "space_group": "I-42m", "property": "point defect", "of": {"defect": "Se vacancy"}, "method": {"name": "DD-RSH-CAM supercell at one k-point, with the atoms held where r²SCAN+rVV10 left them after a search in PBEsol, and corrected for its size", "program": "VASP 6.6.1, with our DFT code for the band gap and the permittivities, and pydefect 0.10.1 for the correction", "known_error": "Seven anion vacancies' levels were 0.2 eV from measured ones on average."}, "notes": ["Those differ slightly, which adds to the error of any difference between the runs, and can by itself fail a check.", "The remaining notes are on the crystal's structure and ground state.", "The ground state's two gaps alone don't show whether spin–orbit coupling has inverted the bands.", "r²SCAN+rVV10 puts Cu's and Ag's filled d levels too high, so such a compound's gap is typically 0.6 to 1.1 eV too narrow, and can close."], "caution": "Some of these results are doubtful; see the notes after them.", "values": {"host_band_gap_eV": 0.9, "stable_charges": [0], "further_charges_may_be_stable": true, "transition_levels": []}, "structure": {"cell": {"a": 5.52, "c": 12.643}, "sites": [["Ag", "4d", 0, 0.5, 0.25], ["Be", "2a", 0, 0, 0], ["Sn", "2b", 0, 0, 0.5], ["Se", "8i", 0.2254, 0.2254, 0.1116]], "relaxed_in": "r²SCAN+rVV10", "starting_structure": "a calculated one, made by putting other elements into a structure from the Materials Project or the Crystallography Open Database and relaxing it with the learned potential PET-OMat"}, "ground_state": {"method": "r²SCAN+rVV10", "program": "our DFT code", "energy_above_hull_meV_per_atom": 54, "magnetic_order": "none"}, "notes_on_the_results": {"notes": ["Charges from +2 to 0 were calculated, in a supercell of 48 atoms whose images lie 10.8 Å apart. There, at one mean-value k-point, away from Γ, VASP relaxed six defect structures with PBEsol, and then, with r²SCAN+rVV10, the best at each charge that the defect held. A relaxation stops, often at its first step in the second functional, once it is predicted to gain under 4 meV more in the first or 8 meV in the second, and that gain is counted. One that runs out of steps may have up to 50 meV left. The size correction (after Kumagai and Oba) uses a static permittivity of 9.5 to 12.0 by axis, from our DFT code's perturbation theory with r²SCAN. That functional gives this crystal a direct gap of only 0.19 eV, so the permittivity is a rough one, from a coarse k-mesh that avoids the points of high symmetry.", "VASP then ran DD-RSH-CAM on one of the defect's structures and on the perfect cell, with the atoms held. Those are the states that were stable in r²SCAN or might become so, and the hybrid hasn't tested any other charge. The valence-band top is the perfect cell's highest level, moved by r²SCAN's step from its k-point to the true top, and the gap of 0.9 eV is DD-RSH-CAM's by our DFT code. These values leave out spin–orbit coupling, which narrows the ground state's gap by 0.06 eV. DD-RSH-CAM's share of exact exchange falls from 100% at short range to 10% at long range, which is the inverse of the crystal's electronic permittivity, and is half way between at 0.4 Å.", "The defect is neutral at every Fermi level, with no level found in the gap. No positive state was found to be stable in the gap. No negative state was found to be stable in the gap.", "Counting from the valence-band top, the study from r²SCAN+rVV10's energies, in HSE06's gap of 0.7 eV, has no level in the gap.", "At a charge of 0, its nearest Be (at first 2.26 Å away) moves about 0.65 Å outwards, its nearest Sn (at first 2.57 Å away) moves about 0.45 Å inwards, and its 2 nearest Ag (at first 2.63 Å away) move about 0.65 Å inwards.", "No run was made at a negative charge, since the search stops where PBEsol shows no level of the defect's own for more electrons, so such a state isn't ruled out."]}, "run_times": {"this_property": ["Our DFT code, r²SCAN DFPT permittivity and Born charges with their ground state (8 atoms, 200 k-points, 600-point k-mesh for the density and further k-points of its own for the field's response): 4.6 min on 4 vCPUs (Intel Xeon Platinum 8375C).", "Our DFT code, RPA@r²SCAN dielectric matrix at one q-point with its ground state (8 atoms, 4 k-points, 804 empty bands, 150 eV screening cutoff): 25 s on 16 vCPUs (Intel Xeon).", "Our DFT code, DD-RSH-CAM single point, 2 runs (8 atoms, 75 k-points): 47 to 83 s each on 16 vCPUs (AMD EPYC).", "Our DFT code, DD-RSH-CAM's screened stand-in single point with band energies, 2 runs (8 atoms, 75 k-points): 35 s (bands at 3 k-points) and 55 s (bands at 1 k-point) on 16 vCPUs.", "Our DFT code, r²SCAN single point, 2 runs (8 atoms): 7 s (75 k-points) and 14 s (200 k-points) on 4 vCPUs (AMD EPYC).", "Our DFT code, r²SCAN single point with band energies, 3 runs (8 atoms, 147 k-points): from 9 s (bands at 3 k-points) to 18 s (bands at 70 k-points) on 4 vCPUs (AMD EPYC), summing to 37 s.", "Our DFT code, HSE06 single point with band energies, 2 runs (8 atoms, 75 k-points): 51 s (bands at 1 k-point) and 80 s (bands at 3 k-points) on 16 vCPUs (AMD EPYC).", "Our DFT code, HSE06 single point (8 atoms, 75 k-points): 19 s on 16 vCPUs (AMD EPYC).", "Our DFT code, r²SCAN single point with band energies (8 atoms, 147 k-points, bands at 4 k-points): 10 s on 4 vCPUs (Intel Xeon 6975P-C).", "Our DFT code, r²SCAN DFPT permittivity and Born charges with their ground state (8 atoms, 75 k-points): 32 min on 4 vCPUs (Intel Xeon Platinum 8124M).", "Our DFT code, r²SCAN DFPT Γ-point phonons with their ground state (8 atoms, 75 k-points): 54 min on 4 vCPUs (Intel Xeon 6975P-C).", "pydefect, finite-size charge corrections, 3 runs: 2 to 3 s each on 4 vCPUs (AMD EPYC), summing to 8 s.", "Its runs, timed or not, include those on the perfect crystal, and the semilocal search for the defect's structures."]}}